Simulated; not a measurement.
{"formula": "BeP2", "space_group": "P4_12_12", "property": "relaxed structure and formation energy", "method": {"name": "r²SCAN", "program": "dft", "known_error": "On compounds other than oxides and halides in our tests, it missed measured formation enthalpies by 0.06 eV per atom and volumes by 1.6% on average. Its competing phases and elements may have used any of our builds. Put on one zero, their energies agreed within 0.13 meV per atom in nine of ten, but about one magnetic run in fifty ended in another state."}, "notes": ["A learned potential took the relaxation's first steps, and DFT finished it. No distortion of lower symmetry was looked for, except any that an order of spins or orbitals brings, so the crystal may be unstable against one.", "The hull is built from a list of measured and predicted phases of these elements, in the same method. Most of those were relaxed by a learned potential and then loosely by DFT, which in a few left the potential's cell as it was.", "A label such as P1 counts that element's sites, in the structure's order.", "The formation energy is relative to hcp Be and black P (measured enthalpies usually start from red P or else from white P, which lies higher).", "The gap in r²SCAN is typically 20 to 30% too narrow, by our tests."], "caution": "Some of these results are doubtful; see the notes after them.", "structure": {"cell": {"a": 4.798, "c": 17.114}, "sites": [["Be", "8b", 0.1467, 0.343, 0.303], ["P", "8b", 0.0083, 0.9827, 0.6257], ["P", "8b", 0.1696, 0.6798, 0.0525]], "relaxed_in": "r²SCAN", "before_relaxation": {"source": "a guess, made by putting other elements into another crystal's structure, and relaxing or resizing it with learned potentials", "space_group": "P4_12_12", "cell": {"a": 4.82, "c": 17.176}, "sites": [["Be", "8b", 0.1459, 0.3454, 0.3029], ["P", "8b", 0.0078, 0.983, 0.6257], ["P", "8b", 0.1713, 0.6812, 0.0532]]}}, "values": {"formation_energy_eV_per_atom": -0.378, "energy_above_hull_meV_per_atom": 22, "cohesive_energy_eV_per_atom": 3.9, "band_gap_eV": 1.54, "gap_is_direct": false, "least_direct_gap_eV": 1.66, "density_g_per_cm3": 2.39, "volume_Å3_per_atom": 16.41, "magnetic_order": "none", "dimensions_of_bonding": 3, "is_polar": false, "nearest_neighbours_Å": {"Be–P": 2.16}, "neighbours": {"Be": "4 P (2 at 2.16, 1 at 2.17 and 1 at 2.22 Å) [BeP₄ tetrahedron, angles 101 to 123°]", "P1": "2 Be at 2.16 and 2.17 Å and 2 P at 2.18 and 2.22 Å", "P2": "2 Be at 2.16 and 2.22 Å and 2 P at 2.18 and 2.22 Å"}, "shortest_distances_of_other_pairs_Å": {"Be–Be": 3.55}, "lowest_mixture_of_other_formulas": [{"formula": "Be3P2", "space_group": "P4_2/nmc", "share_of_atoms": 0.556, "formation_energy_eV_per_atom": -0.331, "structure_is_by_analogy": true}, {"formula": "P", "share_of_atoms": 0.444}], "energy_above_that_mixture_meV_per_atom": -194}, "measured": ["Measured on BeP2 (phase not stated): density 2.49 g/cm³."], "notes_on_the_results": {"notes": ["Through its 4 P, Be shares corners with 4 Be (Be–P–Be 111 to 123°).", "The crystal lies 22 meV per atom above another structure of this formula, one from the Materials Project in space group C2/c. That structure has a formation energy of −0.401 eV per atom and 15.8 Å³ per atom, and is listed with 24 atoms in its primitive cell. On its own mesh of k-points, that structure's gap is 1.1 eV in r²SCAN. The Materials Project or the COD lists a sample in that space group.", "The relaxed crystal is itself among the listed phases, one built by analogy with a form of ZnP₂.", "No moments survive from a start with parallel spins.", "The band gap is indirect, from M to Γ. The least direct gap lies at Γ."]}, "run_times": {"relaxation_and_ground_state": ["The learned potential PET-MAD, first guess at the structure, which DFT may not use (24 atoms): 10 s on 4 vCPUs (Intel Xeon).", "r²SCAN single point, 2 runs (24 atoms): 21 s (32 k-points, spin-polarised) and 23 s (128 k-points) on 4 vCPUs (AMD EPYC).", "r²SCAN relaxation (24 atoms, 32 k-points, 5 steps): 8 s on 16 vCPUs (AMD EPYC).", "r²SCAN single point with band energies (24 atoms, 32 k-points, bands at 26 k-points): 10 s on 16 vCPUs (AMD EPYC).", "r²SCAN single point with band energies (24 atoms, 32 k-points, bands at 6 k-points): 12 s on 4 vCPUs (AMD EPYC).", "Together these used 9.2 vCPU-minutes."]}}